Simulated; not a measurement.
{"formula": "Pd7GaP2", "space_group": "I4/mmm", "property": "optical response and colour of a metal", "method": {"name": "r²SCAN", "program": "dft", "known_error": "In our tests on 21 metals, its reflectance near 633 nm missed the measured one by 4 percentage points in the median, but by 19 to 28 in copper, TiN and AuAl₂, and in an earlier test by 38 in VN."}, "notes": ["The spectrum is that of independent particles, without local fields or spin–orbit coupling. The free electrons' damping isn't calculated, but taken as 0.1 eV. The transitions between bands are smeared by 0.1 eV, and their lifetimes, which would smooth peaks and dips, are left out.", "A reflectance is a flat surface's at normal incidence, and the colour is that of its mirror reflection in daylight. They and ε are means over polarisations. The film is free-standing and has that mean ε, and the sunlight is AM1.5G. The sphere is far smaller than the wavelength, and a value for a range is a mean over photon energy.", "The lowest plasmon is taken as the first energy at which ε₁ rises through zero with an ε₂ under 2, or under 5 if that zero is sharp. The strongest peak of energy loss can lie far higher. Over 8 eV ε₁ often grazes zero, so the plasmon can be many eV wide, and another zero could have counted. Its energy hasn't been tested against measurement."], "values": {"unscreened_plasma_energy_of_free_electrons_eV": 4.3, "least_unscreened_plasma_energy_over_polarisations_eV": 4.07, "polarisation_of_plasmon_and_onset": "none, as they are those of the mean ε", "lowest_plasmon_eV": 16.51, "interband_onset_eV": null, "reflectance_percent": {"450 nm": 51, "550 nm": 59, "633 nm": 64, "650 nm": 64}, "permittivity_at_633_nm": {"ε1": -8.4, "ε2": 23}, "interband_ε2": {"0.5 eV": 34, "0.75 eV": 22, "1 eV": 25, "1.25 eV": 43, "1.5 eV": 35, "2 eV": 22, "3 eV": 11, "5 eV": 7.1}, "plasmonic_quality_−ε1/ε2_at_633_nm": 0.36, "colour_CIELAB": {"L*": 81, "a*": 1, "b*": 8, "C*": 8}, "sunlight_absorbed_by_an_opaque_piece_percent": 40, "daylight_through_a_10_nm_film_percent": 25, "width_of_hyperbolic_range_eV": 0.0, "absorption_of_a_small_sphere_in_water_um2_per_um3": {"400 to 700 nm": 18, "700 to 1350 nm": 4.1}, "mean_interband_ε2_from_800_to_2500_nm": 31}, "structure": {"cell": {"a": 3.929, "c": 19.37}, "sites": [["Pd", "2a", 0, 0, 0], ["Pd", "4d", 0, 0.5, 0.25], ["Pd", "8g", 0, 0.5, 0.1023], ["Ga", "2b", 0, 0, 0.5], ["P", "4e", 0, 0, 0.171]], "relaxed_in": "r²SCAN", "starting_structure": "a guess, made by putting other elements into a known structure and scaling its cell"}, "ground_state": {"method": "r²SCAN", "program": "dft", "energy_above_hull_meV_per_atom": 29, "magnetic_order": "none"}, "notes_on_the_results": {"notes": ["The free electrons' plasma energy is 4.30 eV (4.4 across c and 4.1 along c). The mean ε₁ first rises through zero at 0.84 eV, but with an ε₂ of 25 that is too damped to count as a plasmon. The lowest zero that is sharp, or has little loss, is the plasmon at 16.51 eV.", "Up to 8 eV, the mean ε₂ of the transitions between bands has a local peak of 45 at 1.3 eV. It is already over 1 at 0.3 eV, the lowest energy that is looked at, so no onset is given. A clear window, in which it stays under 1 just above the plasmon, is looked for only where the plasmon lies under 5 eV.", "At 633 nm, depending on the polarisation, it reflects 62% across c and 67% along c, a contrast of 5 points.", "The absorption of a small sphere of it in water has no strong, clear peak between 0.5 and 5 eV, but rises to 62 μm² per μm³ by 5 eV. The sphere's plasmon needs ε₁ near −3.5 and a small ε₂.", "From 5.64 eV to 6.49 eV, ε₁ is negative for one polarisation and positive for another, and that is the widest of several such stretches. But to count as hyperbolic it has to be larger in size than ε₂ in both, and no such range is 0.05 eV wide. Within that stretch it comes nearest at 6.25 eV, where ε is 0.29 + 4.9i across c and −0.29 + 4.9i along c."]}, "run_times": {"this_property": ["r²SCAN single point with independent-particle optics (10 atoms, 512 k-points, 159 bands, k·p interpolation between the k-points): 2.7 min on 4 vCPUs (AMD EPYC)."]}}